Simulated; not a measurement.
{"formula": "UV3O10", "space_group": "P-1", "property": "a calculation that gave no result", "of": {"calculation": "the electrons' response", "settings": {"functional": "hse06"}}, "method": {"name": "the electrons' response in HSE06, for the crystal as relaxed in r²SCAN+U (U = 1 eV on uranium and 1 eV on V)", "program": "dft"}, "notes": ["The remaining notes are on the crystal's structure and ground state.", "r²SCAN+U can choose the wrong magnetic order, or give one to a crystal that really has none.", "A U can give moments to a compound with one d electron that really has none, as it does the metal SrVO₃, and VO₂, whose ions really pair.", "With a U, an order of the d orbitals can distort a crystal far more than it really does."], "structure": {"cell": {"a": 6.908, "b": 6.949, "c": 8.864, "alpha": 67.01, "beta": 79.17, "gamma": 60.44}, "sites": [["U", "2i", 0.2491, 0.3811, 0.2495], ["V", "2i", 0.2419, 0.1099, 0.8069], ["V", "2i", 0.2531, 0.6631, 0.6957], ["V", "2i", 0.2537, 0.8789, 0.2571], ["O", "2i", 0.0368, 0.1905, 0.2484], ["O", "2i", 0.0436, 0.7959, 0.2387], ["O", "2i", 0.1728, 0.4071, 0.755], ["O", "2i", 0.2413, 0.7628, 0.4929], ["O", "2i", 0.242, 0.2756, 0.4668], ["O", "2i", 0.2568, 0.9974, 0.0057], ["O", "2i", 0.2576, 0.4854, 0.0326], ["O", "2i", 0.3311, 0.8405, 0.7431], ["O", "2i", 0.4558, 0.9708, 0.2484], ["O", "2i", 0.4622, 0.5676, 0.2594]], "relaxed_in": "r²SCAN+U (U = 1 eV on uranium and 1 eV on V)", "starting_structure": "a calculated one from the Materials Project"}, "ground_state": {"method": "r²SCAN+U", "program": "dft", "energy_above_hull_meV_per_atom": 0, "magnetic_order": "antiferromagnetic"}, "notes_on_the_results": {"notes": ["It was stopped before it finished.", "The remaining notes are on the crystal's structure and ground state.", "The crystal's relaxation began in space group Fddd with 28 atoms in the primitive cell, and didn't keep that symmetry."]}, "run_times": {"this_calculation": ["HSE06 single point (56 atoms, 18 k-points, spin-polarised): 2.1 h on 16 vCPUs (AMD EPYC).", "HSE06 DFPT permittivity and Born charges with their ground state, unfinished (56 atoms, 18 k-points, spin-polarised): 20 h on 32 vCPUs (AMD EPYC).", "Together these used 673 vCPU-hours."]}}